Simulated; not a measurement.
{"formula": "LaRh5As2", "space_group": "Immm", "property": "orbital make-up of the electronic states", "method": {"name": "r²SCAN, with Löwdin's projections of the states", "program": "our DFT code", "known_error": "In our tests on 61 crystals, our DFT code and VASP agreed within 0.05 eV on a centre and 1 point on a share nine times in ten, but another choice of orbitals often changes a share by 10 to 60% of itself, and typically moves a centre by 0.1 eV, or by 0.3 for an early metal's d and 0.7 for a metal's p."}, "notes": ["Our DFT code projects the states on free atoms' orbitals, made orthogonal by Löwdin's method, and our own script averages over energy, so counts and shares are approximate.", "A shell's centre is the mean energy of the middle 80% of its filled states, over all its element's atoms, and its marks are the means around their 10% and 90% points. Its count includes its share of the bonds, so a formally empty shell has one too.", "Energies are from the Fermi level, and states are counted down to −12 eV, or −17 for La 5d, As 4s and As 4p. A shell may have gaps between its marks, so its centre is a mean and needn't be a level. Weight in a distant band can pull a mark far out, and the centre too.", "Densities of states are of both spins, and are converged to about 5%, except beside narrow peaks and in dips. Those at the Fermi level are averaged over about 0.1 eV, so beside a steep edge they take in its tail.", "The rest of the states lies in shells that aren't named, such as most elements' outer s, or in no orbital, as between the atoms. Most metals' empty p shells aren't projected on, so their neighbours' counts and shares take in part of that weight.", "The d shell of La is wide enough to take in part of the neighbours' states, so its weight in the filled states and at the Fermi level can be too high.", "The f shell of La is empty in the free atom, so its count is mixed in from other states, and its weight in the filled states and at the Fermi level depends much on the projection."], "structure": {"cell": {"a": 3.963, "b": 6.961, "c": 9.702}, "sites": [["La", "2a", 0, 0, 0], ["Rh", "2d", 0.5, 0, 0.5], ["Rh", "8l", 0, 0.1962, 0.354], ["As", "4j", 0.5, 0, 0.257]], "relaxed_in": "r²SCAN", "starting_structure": "a calculated one from the Alexandria database"}, "values": {"filled_shells": {"La 5d": {"electrons_per_atom": 2.1, "centre_eV": -2.7, "lower_mark_eV": -7.5, "upper_mark_eV": -0.5}, "La 4f": {"electrons_per_atom": 0.2, "centre_eV": -1.61, "lower_mark_eV": -4.4, "upper_mark_eV": -0.3}, "Rh 4d": {"electrons_per_atom": 8.2, "centre_eV": -2.49, "lower_mark_eV": -4.9, "upper_mark_eV": -0.7}, "As 4s": {"electrons_per_atom": 1.5, "centre_eV": -12.39, "lower_mark_eV": -12.9, "upper_mark_eV": -7.2}, "As 4p": {"electrons_per_atom": 3.3, "centre_eV": -4.98, "lower_mark_eV": -6.3, "upper_mark_eV": -1.7}}, "states_at_the_fermi_level_per_eV_per_atom": 0.56, "mean_states_per_eV_per_atom_in_ranges_from_the_fermi_level": {"−1.5 to 0 eV": 1.12, "−0.3 to 0 eV": 0.64, "0 to 0.3 eV": 0.49, "0 to 1.5 eV": 0.53}, "shares_at_the_fermi_level_percent": {"Rh 4d": 68, "La 5d": 11, "As 4p": 10, "As 4s": 1, "La 4f": 1, "the rest": 9}, "states_at_the_fermi_level_per_eV_per_atom_of_its_element": {"La 5d": 0.49, "La 4f": 0.054, "Rh 4d": 0.61, "As 4s": 0.03, "As 4p": 0.21}}, "ground_state": {"method": "r²SCAN", "program": "our DFT code", "energy_above_hull_meV_per_atom": 11, "magnetic_order": "none"}, "notes_on_the_results": {"notes": ["Within 1.5 eV of the Fermi level the density of states, per eV and atom and averaged over about 0.1 eV, is highest (1.49) at −1.10 eV. Within 1.5 eV of the Fermi level it is lowest (0.34) at +0.75 eV."]}, "run_times": {"this_property": ["Our DFT code, r²SCAN single point with density of states (8 atoms, 10×10×10 k-mesh, 19×19×19 k-mesh for the density of states): 48 s on 16 vCPUs (AMD EPYC)."]}}